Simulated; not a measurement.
{"formula": "KIO3", "space_group": "R3m", "property": "relaxed structure and ground state", "method": {"name": "r²SCAN+D4", "program": "dft", "in_general": "The crystal is relaxed with density functional theory in a plane-wave PAW code, using r²SCAN+D4, with spin. That is r²SCAN, a meta-GGA functional, with the D4 correction for dispersion forces. DFT starts from a learned potential's guess (PET-MAD or PET-OMat) where that lies near the starting structure, and from the starting structure too where the guess goes far. A few collinear magnetic orders are tried wherever a moment survives, and the relaxation keeps the starting symmetry unless such an order lowers it. All this is at 0 K, for perfectly ordered crystals, without zero-point energy, spin–orbit coupling or a Hubbard U. D4 adds an attraction between pairs of atoms, whose strength goes by their elements, their numbers of neighbours and their estimated charges, and a term for triples. For many elements the pairs' strength can change abruptly with the number of neighbours, which put steps of up to 40 meV per atom in the energies of their measured crystals as we scaled the cells. Such steps turned up with Be, Na, Mg, K, Ca, Cr, Mn, Fe, Co, Ni, Rb, Sr, Tc, Ru, Pd, In, Sn, Cs, Ba, Eu, Re, Os, Tl and Pb, though seldom with some of them. Smaller ones, of up to about 7 meV per atom, also turned up with some of the other elements, most often Mo and W.", "caveats": ["At room temperature the crystal is triclinic, so a measurement may be of that form and not of this one."]}, "notes": ["The dispersion term of r²SCAN+D4 can change abruptly with an atom's number of neighbours. As we scaled measured crystals' cells, this put steps of up to 12 meV per atom in the energies of some with K. We didn't check this crystal or its elements' references for such a step. One could make its cell and energy wrong."], "structure": {"cell": {"a": 6.218, "c": 7.849}, "sites": [["K", "3a", 0, 0, 0], ["I", "3a", 0, 0, 0.5012], ["O", "9b", 0.1486, 0.8514, 0.3911]], "relaxed_in": "r²SCAN+D4", "starting_structure": "a calculated one from the Materials Project", "before_relaxation": {"space_group": "R3m", "cell": {"a": 6.203, "c": 7.864}, "sites": [["K", "3a", 0, 0, 0], ["I", "3a", 0, 0, 0.4985], ["O", "9b", 0.1488, 0.8512, 0.3883]]}}, "values": {"volume_Å3_per_atom": 17.52, "density_g_per_cm3": 4.06, "formation_energy_eV_per_atom": -1.019, "band_gap_eV": 2.86, "least_direct_gap_eV": 2.86, "magnetic_order": "none"}, "notes_on_the_results": {"notes": ["Relaxed KIO₃: space group R3m, 5 atoms in the primitive cell, 17.52 Å³ per atom, 4.06 g/cm³", "Neighbours: K has 12 O (3 at 2.94, 6 at 3.15 and 3 at 3.46 Å) [KO₁₂ cuboctahedron]. I has 3 O at 1.82 Å [IO₃ trigonal pyramid]. O has 1 I at 1.82 Å and 4 K (1 at 2.94, 2 at 3.15 and 1 at 3.46 Å). The shortest K–I distance is 3.82 Å.", "Formation energy: −1.019 eV per atom, from bcc K (space group Im-3m), solid I₂ (space group Cmce) and O₂ molecules.", "Magnetism: no moments survive from a start with parallel spins.", "Band gap (r²SCAN+D4): 2.86 eV, direct, at the zone-boundary point k = (0, 0, 1.5). Here k is in the reciprocal axes of the conventional cell."]}, "run_times": {"this_calculation": ["r²SCAN+D4 single point, 2 runs (5 atoms): 6 s (108 k-points, spin-polarised) and 6 s (500 k-points) on 4 vCPUs (AMD EPYC).", "r²SCAN+D4 relaxation (5 atoms, 108 k-points, 5 steps): 8 s on 4 vCPUs (AMD EPYC).", "r²SCAN+D4 single point with band energies, 2 runs (5 atoms, 108 k-points): 3 s (bands at 3 k-points) and 7 s (bands at 101 k-points) on 4 vCPUs (AMD EPYC).", "Together these used 2.0 vCPU-minutes."]}}